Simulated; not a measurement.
{"formula": "NaTiSi2O6", "space_group": "P-1", "property": "magnetic ordering temperature, exchange couplings and magnons", "method": {"name": "r²SCAN+U (U = 1.4 eV on Ti) fit to collinear orders' energies, with a classical Monte Carlo", "program": "The DFT code and UppASD 6.0.2", "known_error": "On oxides and fluorides with a U it was mostly too low, and came within a quarter of the measured ordering temperature for 7 of 9 in our first test but only 1 of 11 in a second, where it gave 0.1 to 2 times the measured one, and it was far too high for a ferromagnetic iodide."}, "notes": ["The couplings are from the energies of collinear orders, with the relaxed crystal held. 14 runs were made, in cells of up to 80 atoms. The k-meshes have 12 to 24 points.", "The magnons are from linear spin-wave theory without anisotropy.", "The Curie–Weiss temperature is much rougher than an ordering temperature, and can have the wrong sign where couplings compete.", "A coupling's neighbours are the number of such pairs that an atom of its first site has, on average.", "With the same couplings, quantum spins S would have mean-field and Curie–Weiss temperatures (S + 1)/S times as large as these classical ones.", "With a U the couplings and magnons may still be too strong. Classical spins order too low, which can hide that in the temperature.", "The remaining notes are on the crystal's structure and ground state.", "r²SCAN+U can choose the wrong magnetic order, or give one to a crystal that really has none.", "A U can give moments to a compound with one d electron that really has none, as it does the metal SrVO₃, and VO₂, whose ions really pair.", "With a U, an order of the d orbitals can distort a crystal far more than it really does."], "values": {"neel_temperature_K": 2.4, "mean_field_temperature_K": 47, "curie_weiss_temperature_K": -43, "model_keeps_the_order": true, "magnon_bandwidth_meV": 9.8, "fastest_magnon_speed_km_per_s": 3.4, "slowest_magnon_speed_km_per_s": 1.7, "mean_spins_with_what_they_induce_μB": {"Ti": 1.0}, "chief_couplings": [{"pair": "Ti–Ti", "distance_Å": 3.14, "neighbours": 1, "spins": "opposed", "J_meV": -11.5}, {"pair": "Ti–Ti", "distance_Å": 3.22, "neighbours": 1, "spins": "parallel", "J_meV": 0.32}, {"pair": "Ti–Ti", "distance_Å": 5.49, "neighbours": 1, "spins": "parallel", "J_meV": 0.08}, {"pair": "Ti–Ti", "distance_Å": 5.57, "neighbours": 1, "spins": "opposed", "J_meV": -0.1}]}, "measured": ["Measurements find no magnetic order, by magnetic susceptibility (with the spins paired in singlets; quoted by Konstantinović et al., arXiv:cond-mat/0210191, 2002).", "Measured on NaTiSi2O6 (pyroxene, monoclinic, C2/c): Curie-Weiss temperature -255 K (Curie-Weiss fit at high temperature, magnetic susceptibility)."], "structure": {"cell": {"a": 5.322, "b": 6.534, "c": 6.663, "alpha": 84.91, "beta": 77.48, "gamma": 77.77}, "sites": [["Na", "2i", 0.243, 0.1974, 0.2981], ["Ti", "2i", 0.255, 0.599, 0.9033], ["Si", "2i", 0.2419, 0.1219, 0.7941], ["Si", "2i", 0.2569, 0.7004, 0.3839], ["O", "2i", 0.0161, 0.1408, 0.657], ["O", "2i", 0.1505, 0.3048, 0.9605], ["O", "2i", 0.1909, 0.6086, 0.6141], ["O", "2i", 0.3022, 0.8866, 0.8898], ["O", "2i", 0.3546, 0.5355, 0.2002], ["O", "2i", 0.481, 0.8455, 0.3598]], "relaxed_in": "r²SCAN+U (U = 1.4 eV on Ti)", "starting_structure": "a measured one from the Crystallography Open Database"}, "ground_state": {"method": "r²SCAN+U", "program": "dft", "energy_above_hull_meV_per_atom": 0, "magnetic_order": "antiferromagnetic"}, "notes_on_the_results": {"notes": ["They are fitted to E = −Σ J e·e over pairs of unit vectors, so a positive J favours parallel spins. There are 7 couplings, out to 6.7 Å, which take in those of longer bonds. Of the couplings, 3 are too small to tell from none, and taken as none. The fit misses the energies by 0.06 meV per spin, where those energies span 12 meV per spin.", "All of one atom's couplings add up to: Ti +12.0 meV. In such a sum each counts as positive where it favours this order. In the model, parallel spins lie 12 meV per spin above this order, with the structure held.", "In the model this order is stable against every small turn, so no spiral, canting or other order lies lower.", "The remaining notes are on the crystal's structure and ground state.", "The crystal's relaxation began in space group C2/c with 20 atoms in the primitive cell, and didn't keep that symmetry."]}, "run_times": {"this_property": ["r²SCAN+U single point, 14 runs (spin-polarised): from 14 s to 65 s (both of those: 40 atoms, 24 k-points) on 16 vCPUs, summing to 7.8 min.", "UppASD, classical Heisenberg Monte Carlo temperature scan with the model's ground state and spin waves (4 spins and 8 couplings per cell, supercells of some thousands of spins): 32 s on 16 vCPUs (AMD EPYC).", "Together these used 2.2 vCPU-hours."]}}